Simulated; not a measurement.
{"formula": "NaAlOS", "space_group": "Pmc2_1", "property": "spin–orbit splittings at the band edges", "method": {"name": "r²SCAN with spin–orbit coupling", "program": "dft", "known_error": "In our tests on 11 semiconductors with no atom heavier than tellurium, r²SCAN's split-off energies were typically 5% under the measured ones (in Carrier and Wei, arXiv:cond-mat/0403409), while its gaps are usually too narrow, and its spin splittings have had only one test against measurement (Sakano et al., arXiv:1205.3005)."}, "notes": ["The bands, and so the gap, were made self-consistent with spin–orbit coupling, with no atom moved.", "Coordinates of k are in the reciprocal axes of the conventional cell.", "The remaining notes are on the crystal's structure and ground state.", "The gap in r²SCAN is typically 20 to 30% too narrow, by our tests."], "values": {"r²SCAN_gap_without_the_coupling_eV": 4.09, "r²SCAN_gap_with_the_coupling_eV": 4.09, "valence_top_at": "near k = (0.5, 0, 0.42)", "conduction_bottom_at": "Γ", "valence_spin_splitting_meV": 0, "conduction_spin_splitting_meV": 0, "conduction_spin_splitting_coefficient_α_eV_Å": "under 0.05"}, "structure": {"cell": {"a": 3.635, "b": 7.071, "c": 5.508}, "sites": [["Na", "2a", 0, 0.2035, 0], ["Al", "2b", 0.5, 0.3845, 0.416], ["O", "2b", 0.5, 0.4138, 0.0988], ["S", "2a", 0, 0.2026, 0.5061]], "relaxed_in": "r²SCAN", "starting_structure": "a calculated one from the Open Quantum Materials Database"}, "ground_state": {"method": "r²SCAN", "program": "dft", "energy_above_hull_meV_per_atom": 60, "magnetic_order": "none"}, "notes_on_the_results": {"notes": ["Without the coupling, neither edge is a threefold level that lies clear of the other bands, so no split-off energy is given.", "Spins at the valence edge: the band's two branches lie within 1 meV of each other. The edge lies 0.095 Å⁻¹ from the zone-boundary point k = (0.5, 0, 0.5), where time reversal makes them meet, and 17 meV higher than the band there. That is more than the splitting, so the edge has been moved by something else, and no linear coefficient describes it.", "Spins at the conduction edge: the band's two branches lie within 1 meV of each other. Near Γ they have no splitting that is linear in k, or one with a coefficient under 0.05 eV Å."]}, "run_times": {"this_property": ["r²SCAN+SOC single point with band energies (8 atoms, 72 k-points, with a search for the band edges over many further k-points): 17 s on 16 vCPUs (Intel Xeon)."]}}